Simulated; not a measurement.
{"reaction": "Zr(NEt2)4 → ZrH(NEt2)3 + EtN=CHMe", "what": "β-Hydride elimination from NEt2 in tetrakis(diethylamido)zirconium, in the gas", "ligands": {"NEt2": "diethylamido"}, "about": "Each species is calculated as one uncharged molecule in vacuum, in its lowest form found, whatever its form in a real solid, liquid or vapour. Molecules are chosen to fill series, and some have never been made.", "series": ["β-Hydride elimination from NEt2 in M(NEt2)4, in the gas", "β-Hydride elimination from X in ZrX4, in the gas", "β-Hydride elimination from NEt2 in Zr(NEt2)Z3, in the gas"], "method": {"program": "The DFT code, in Gaussian basis sets, with all electrons and scalar relativity (X2C).", "structures": "Shapes, conformers and spins were searched with the learned potential OrbMol-v2. The lowest few of each spin were then relaxed in PBE0-D3(BJ), which also gave the harmonic vibrations. That used x2c-TZVPPall on C and H, and the energies' basis on other atoms.", "energies": "Single points on those structures, each with a search for lower electronic states, in x2c-TZVPPall (quadruple zeta from K on) with added diffuse functions, and with no counterpoise correction. Open shells are unrestricted, and so is a singlet where that lowers it. Each species has the spin that is lowest in ωB97M-V, which is the main method. ωB97M(2) is a double hybrid.", "thermal_terms": "An ideal gas at 1 bar, of rigid rotors with PBE0-D3(BJ)'s unscaled harmonic vibrations. The entropy of modes under about 100 cm⁻¹ is damped by Grimme's formula. Only one conformer counts, so entropies and free energies of floppy molecules are rough. All the methods share these terms, and the spin–orbit shift.", "charges_and_bond_orders": "Intrinsic charges and spin populations come from the DFT code's own form of intrinsic atomic orbitals, and bond orders are Wiberg–Mayer indices in similar orbitals.", "spin_orbit_coupling": "Its shift is that of self-consistent two-component PBE0, in a triple-zeta basis with spin–orbit core potentials on heavy atoms. A light degenerate radical has its first-order lowering instead, and a free F, Cl or Br atom has its hydride's shift plus that lowering (an atom's from the DFT code's built-in PBE atom)."}, "check_against_measurements": "This kind of step is unchecked, as the check had no such case. On 16 measured enthalpies of reductive elimination (of H2, CH4, SiH4 or a halogen, mostly from groups 13 and 14), ωB97M-V is off by a mean of 11 kJ/mol (3.7%), and passes the marks that were set beforehand.", "check_of_the_search": "Of 139 random reactions that were searched again, with 2.5 times the effort and other random starts, 0 of 263 species and 2 of 32 saddles came out over 4 kJ/mol lower. The largest fall in a barrier was 41 kJ/mol (13%). The reaction enthalpies moved by a mean of 0.1 kJ/mol (0.04%). That leaves out 1 whose repeat hadn't ended.", "products_less_reactants": {"enthalpy_at_298_K_kJ_per_mol": {"ωB97M-V": 160.9, "PBE0-D3(BJ)": 170.3, "r²SCAN-D4": 162.9, "ωB97M(2)": 163.1}, "agreement": "The 4 values agree on its sign. They span 9 kJ/mol, or 6% of ωB97M-V's.", "its_parts_kJ_per_mol": {"ωB97M-V electronic energy": 180.3, "spin–orbit shift": 0.0, "PBE0-D3(BJ) zero-point energy": -18.9, "heating to 298 K": -0.5}, "PBE0-D3(BJ)_entropy_at_298_K_J_per_mol_K": 192, "ωB97M-V_Gibbs_energy_at_1_bar_kJ_per_mol": {"298 K": 104, "500 K": 61, "700 K": 19}, "D3(BJ)_dispersion's_part_of_PBE0's_value_kJ_per_mol": 34.4}, "barrier": {"path": "One step, in the reactant's spin, in which a hydrogen moves from the ligand's β carbon to the centre, through a four-membered ring. No other mechanism was searched, and one may be faster.", "search": "It's the lowest found in 48 tries with the learned potential OrbMol-v2, refined in PBE0-D3(BJ). It was followed downhill to both sides in PBE0-D3(BJ) too. ", "check_against_measurements": "This reaction counts as unchecked, as the check had too few cases like it. A check on 9 measured activation energies (of β-hydride elimination from alkyls of B, Al and Ga, and of the decay of SiH4, Si2H6 and GeH4) missed its marks, as only 5 gave a saddle in PBE0. With ωB97M-V added for such saddles, 9 of the same cases give one, and ωB97M-V is off by a mean of 10 kJ/mol (6.3%), and most on Si2H6, whose saddle lies under its products. Its changes between like molecules are 83% off, and too few are clear for a verdict.", "notes": ["In enthalpy the saddle lies below the separate products, so parting those takes more than this barrier."], "from_the_separate_reactants_to_the_saddle_without_tunnelling": {"enthalpy_at_298_K_kJ_per_mol": {"ωB97M-V": 157.5, "PBE0-D3(BJ)": 165.3, "r²SCAN-D4": 155.2, "ωB97M(2)": 161.4}, "agreement": "The 4 values agree on its sign. They span 10 kJ/mol, or 6% of ωB97M-V's.", "its_parts_kJ_per_mol": {"ωB97M-V electronic energy": 172.5, "spin–orbit shift": 0.0, "PBE0-D3(BJ) zero-point energy": -12.9, "heating to 298 K": -2.0}, "PBE0-D3(BJ)_entropy_at_298_K_J_per_mol_K": -17, "ωB97M-V_Gibbs_energy_at_1_bar_kJ_per_mol": {"298 K": 163, "500 K": 164, "700 K": 165}, "D3(BJ)_dispersion's_part_of_PBE0's_value_kJ_per_mol": -1.8}, "saddle_in_PBE0-D3(BJ)": {"imaginary_wavenumber_cm⁻¹": 101, "breaking": [{"bond": "C–H", "length_Å": 2.002, "order": 0.16}, {"bond": "Zr–N", "length_Å": 2.481, "order": 0.27}], "forming": [{"bond": "Zr–H", "length_Å": 1.952, "order": 0.58}], "moving_hydrogen's_intrinsic_charge_e": -0.32, "centre's_intrinsic_charge_e": 1.28, "atoms_Å": "Zr 0.000 0.000 0.000; C 3.112 0.963 2.372; C 2.474 1.606 1.149; N 1.944 0.647 0.200; C 2.968 0.035 -0.627; C 3.458 0.912 -1.770; H 2.366 0.380 2.915; H 3.932 0.297 2.095; H 3.516 1.722 3.047; H 1.669 2.260 1.492; H 3.205 2.263 0.659; H 3.824 -0.268 -0.007; H 2.574 -0.893 -1.052; H 2.638 1.134 -2.453; H 3.861 1.859 -1.403; H 4.249 0.411 -2.334; C -2.572 -1.887 0.093; C -1.422 -2.663 0.707; N -0.179 -1.933 0.652; C 0.965 -2.712 1.085; C 1.434 -3.753 0.077; H -3.505 -2.446 0.177; H -2.393 -1.684 -0.965; H -2.730 -0.922 0.588; H -1.663 -2.919 1.753; H -1.337 -3.624 0.180; H 0.735 -3.213 2.038; H 1.793 -2.028 1.294; H 1.728 -3.275 -0.859; H 0.654 -4.482 -0.149; H 2.295 -4.301 0.465; C -2.451 2.469 1.924; C -1.076 1.960 1.637; N -0.467 0.986 2.228; C -1.220 0.176 3.173; C -0.288 -0.689 3.991; H -3.168 1.662 2.056; H -2.426 3.054 2.850; H -2.790 3.115 1.117; H -0.448 2.626 1.044; H -1.533 1.198 -0.157; H -1.943 -0.460 2.645; H -1.806 0.821 3.838; H 0.411 -0.071 4.558; H -0.851 -1.304 4.695; H 0.289 -1.345 3.341; C -1.508 1.220 -3.429; C -0.140 0.918 -2.837; N -0.080 -0.293 -2.041; C -0.206 -1.517 -2.800; C 0.990 -1.827 -3.692; H -1.829 0.440 -4.122; H -1.491 2.163 -3.981; H -2.248 1.295 -2.630; H 0.609 0.899 -3.642; H 0.154 1.762 -2.198; H -1.115 -1.510 -3.421; H -0.331 -2.339 -2.091; H 0.846 -2.779 -4.208; H 1.906 -1.892 -3.101; H 1.140 -1.060 -4.454"}}, "rates": {"method": "Transition-state theory for this one path, with no tunnelling or recrossing. It's capped where the step or its reverse would outrun the collisions of hard spheres 5 Å across. It's the forward rate alone, in the high-pressure limit, so a small molecule at a reactor's pressure can be far slower, and a surface far faster. The rates aren't checked against measurements, and an error of 10 kJ/mol changes one 8-fold at 300 °C. The methods share their entropies, whose error can be tenfold too, and isn't in the spread.", "200 °C": {"log10_of_the_rate_per_s": {"ωB97M-V": -5.1, "PBE0-D3(BJ)": -6.0, "r²SCAN-D4": -4.9, "ωB97M(2)": -5.5}, "spread_across_methods_in_powers_of_ten": 1.1, "in_ωB97M-V": {"set_by": "the saddle", "ΔH_kJ_per_mol": 157, "log10_of_the_prefactor_of_exp(−ΔH/RT)_per_s": 12.3}}, "300 °C": {"log10_of_the_rate_per_s": {"ωB97M-V": -1.9, "PBE0-D3(BJ)": -2.6, "r²SCAN-D4": -1.7, "ωB97M(2)": -2.3}, "spread_across_methods_in_powers_of_ten": 0.9, "in_ωB97M-V": {"set_by": "the saddle", "ΔH_kJ_per_mol": 157, "log10_of_the_prefactor_of_exp(−ΔH/RT)_per_s": 12.4}}, "400 °C": {"log10_of_the_rate_per_s": {"ωB97M-V": 0.3, "PBE0-D3(BJ)": -0.3, "r²SCAN-D4": 0.5, "ωB97M(2)": 0.0}, "spread_across_methods_in_powers_of_ten": 0.8, "in_ωB97M-V": {"set_by": "the saddle", "ΔH_kJ_per_mol": 157, "log10_of_the_prefactor_of_exp(−ΔH/RT)_per_s": 12.5}}}, "species": [{"species": "Zr(NEt2)4", "name": "tetrakis(diethylamido)zirconium", "formula": "C16H40N4Zr", "spin": "singlet", "starts_relaxed": {"by the learned potential": 60, "by DFT, until clearly higher": 2}, "in_PBE0-D3(BJ)": {"bonds_to_the_centre": [{"ligand": "NEt2", "count": 3, "distances_Å": {"Zr–N": 2.055}, "bond_order": 0.93, "relaxed_force_constant_N_per_m": 267, "ligand's_intrinsic_charge_e": -0.34}, {"ligand": "NEt2", "count": 1, "distances_Å": {"Zr–N": 2.067}, "bond_order": 0.92, "relaxed_force_constant_N_per_m": 264, "ligand's_intrinsic_charge_e": -0.35}], "angles_degrees": {"N–Zr–N": [106, 107, 108, 109, 110, 116]}, "centre's_charge_e": {"intrinsic": 1.35, "Bader": 2.39}, "dipole_moment_D": 0.6, "highest_filled_level_eV": -5.5, "orbital_gap_eV": 5.26, "zero_point_energy_kJ_per_mol": 1451.2, "entropy_at_298_K_J_per_mol_K": 814, "strongest_harmonic_infrared_bands_[cm⁻¹,km/mol]": [[1037, 131], [2947, 194], [2957, 201], [2991, 149], [3120, 316]], "atoms_Å": "Zr 0.000 0.000 0.000; C 3.224 0.617 2.604; C 2.547 1.359 1.460; N 1.936 0.495 0.479; C 2.854 -0.236 -0.374; C 3.656 0.619 -1.345; H 2.506 -0.025 3.119; H 4.041 -0.014 2.249; H 3.641 1.319 3.329; H 1.771 2.009 1.874; H 3.274 2.037 0.991; H 3.540 -0.856 0.222; H 2.273 -0.959 -0.968; H 2.990 1.173 -2.007; H 4.290 1.337 -0.822; H 4.306 -0.008 -1.959; C -2.160 -2.724 1.825; C -1.605 -2.519 0.423; N -0.253 -1.999 0.387; C 0.773 -2.971 0.699; C 1.079 -3.932 -0.442; H -3.173 -3.131 1.788; H -2.190 -1.772 2.358; H -1.545 -3.416 2.403; H -1.671 -3.461 -0.141; H -2.266 -1.823 -0.108; H 0.501 -3.550 1.593; H 1.689 -2.437 0.967; H 1.428 -3.384 -1.319; H 0.195 -4.501 -0.737; H 1.852 -4.648 -0.153; C -0.823 2.431 3.003; C -1.020 1.035 2.427; N -1.458 0.997 1.050; C -2.784 1.519 0.846; C -3.330 1.219 -0.535; H -0.155 3.020 2.371; H -1.773 2.963 3.070; H -0.398 2.381 4.008; H -1.719 0.477 3.073; H -0.062 0.489 2.514; H -2.810 2.608 1.005; H -3.465 1.093 1.602; H -3.395 0.142 -0.706; H -4.330 1.640 -0.648; H -2.690 1.636 -1.313; C 0.228 2.643 -1.840; C -0.052 1.463 -2.753; N -0.329 0.245 -2.025; C -0.836 -0.812 -2.874; C 0.192 -1.404 -3.829; H -0.621 2.844 -1.181; H 0.421 3.544 -2.424; H 1.106 2.463 -1.213; H -0.917 1.707 -3.392; H 0.799 1.343 -3.441; H -1.693 -0.438 -3.458; H -1.223 -1.617 -2.242; H -0.247 -2.213 -4.417; H 1.039 -1.810 -3.271; H 0.574 -0.657 -4.526"}}, {"species": "ZrH(NEt2)3", "name": "tris(diethylamido)hydridozirconium", "formula": "C12H31N3Zr", "spin": "singlet", "starts_relaxed": {"by the learned potential": 60, "by DFT, until clearly higher": 2}, "in_PBE0-D3(BJ)": {"bonds_to_the_centre": [{"ligand": "H", "count": 1, "distances_Å": {"Zr–H": 1.901}, "bond_order": 0.78, "relaxed_force_constant_N_per_m": 137, "ligand's_intrinsic_charge_e": -0.39}, {"ligand": "NEt2", "count": 1, "distances_Å": {"Zr–N": 2.05}, "bond_order": 0.99, "relaxed_force_constant_N_per_m": 278, "ligand's_intrinsic_charge_e": -0.3}, {"ligand": "NEt2", "count": 2, "distances_Å": {"Zr–N": 2.032}, "bond_order": 0.99, "relaxed_force_constant_N_per_m": 293, "ligand's_intrinsic_charge_e": -0.28}], "angles_degrees": {"H–Zr–N": [106, 109, 110], "N–Zr–N": [106, 110, 114]}, "centre's_charge_e": {"intrinsic": 1.22, "Bader": 2.3}, "dipole_moment_D": 1.66, "highest_filled_level_eV": -5.92, "orbital_gap_eV": 5.69, "zero_point_energy_kJ_per_mol": 1104.3, "entropy_at_298_K_J_per_mol_K": 676, "strongest_harmonic_infrared_bands_[cm⁻¹,km/mol]": [[580, 208], [1549, 347], [2963, 258], [2972, 269], [3124, 150]], "atoms_Å": "Zr 0.000 0.000 0.000; H 1.599 0.136 1.019; C 2.118 -0.042 -2.275; C 1.133 1.054 -2.641; N 0.122 1.244 -1.625; C -0.760 2.359 -1.904; C -1.778 2.093 -3.005; H 2.886 -0.144 -3.042; H 2.620 0.178 -1.327; H 1.623 -1.015 -2.183; H 0.680 0.809 -3.612; H 1.683 1.995 -2.793; H -0.161 3.244 -2.171; H -1.300 2.618 -0.989; H -1.296 1.852 -3.954; H -2.407 2.971 -3.167; H -2.422 1.256 -2.732; C -1.413 -1.923 -2.688; C -0.869 -2.755 -1.545; N -0.379 -1.942 -0.466; C -0.067 -2.670 0.748; C 1.128 -3.606 0.653; H -1.771 -2.565 -3.495; H -0.647 -1.261 -3.095; H -2.244 -1.301 -2.352; H -1.664 -3.419 -1.169; H -0.082 -3.420 -1.930; H -0.951 -3.229 1.094; H 0.148 -1.940 1.554; H 0.958 -4.391 -0.085; H 1.317 -4.088 1.615; H 2.022 -3.050 0.365; C -3.416 -0.739 0.799; C -2.822 0.407 1.590; N -1.483 0.732 1.169; C -0.978 1.984 1.701; C -0.740 1.998 3.202; H -3.461 -0.494 -0.264; H -2.816 -1.644 0.906; H -4.428 -0.956 1.144; H -2.848 0.156 2.660; H -3.460 1.297 1.475; H -0.015 2.215 1.209; H -1.653 2.809 1.423; H -0.331 2.961 3.517; H -1.668 1.836 3.754; H -0.032 1.215 3.478"}}, {"species": "EtN=CHMe", "name": "N-ethylethanimine", "formula": "C4H9N", "smiles": "CC=NCC", "spin": "singlet"}], "run_times": ["search over shapes, conformers and spins, with the learned potential OrbMol-v2, 3 runs (14 to 61 atoms): 39 to 1,355 s each on 4 vCPUs (AMD EPYC).", "PBE0-D3(BJ) relaxations and vibrations, in the DFT code (61 atoms): 1,263 s on 32 vCPUs (AMD EPYC).", "single points in four functionals, with PBE0's charges and bond orders, in the DFT code, 2 runs (61 atoms): 494 to 506 s each on 32 vCPUs (AMD EPYC, Intel Xeon).", "PBE0-D3(BJ) relaxations and vibrations, in the DFT code (47 atoms): 1,181 s on 16 vCPUs (AMD EPYC).", "single points in four functionals, with PBE0's charges and bond orders, in the DFT code (47 atoms): 435 s on 16 vCPUs (AMD EPYC).", "PBE0-D3(BJ) relaxations and vibrations, in the DFT code (14 atoms): 23 s on 4 vCPUs (AMD EPYC).", "single points in four functionals, with PBE0's charges and bond orders, in the DFT code (14 atoms): 47 s on 4 vCPUs (AMD EPYC).", "PBE0 single points without and with spin–orbit coupling, in the DFT code, 2 runs (61 atoms): 47 to 60 s each on 32 vCPUs (AMD EPYC).", "PBE0 single points without and with spin–orbit coupling, in the DFT code (47 atoms): 69 s on 16 vCPUs (AMD EPYC).", "PBE0 single points without and with spin–orbit coupling, in the DFT code (14 atoms): 5 s on 4 vCPUs (AMD EPYC).", "search for the saddle point, with the learned potential OrbMol-v2 (61 atoms): 6,357 s on 4 vCPUs (AMD EPYC).", "PBE0-D3(BJ) saddle search and vibrations, in the DFT code (61 atoms): 2,183 s on 32 vCPUs (Intel Xeon)."]}